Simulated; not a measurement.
{"material": "monolayer α-In₂Se₃ (tetrahedral In down) on Sb(01-12)", "family": "contacts to monolayer semiconductors", "design": {"channel": "tetra-down-In2Se3", "contact": "Sb", "face": "(01-12)"}, "system": "monolayer α-In₂Se₃ (tetrahedral In down) on Sb(01-12)", "channel": "α-In₂Se₃ (tetrahedral In down)", "contact": "Sb", "contact_structure": "arsenic type", "contact_face": "(01-12)", "method": "One unstrained sheet on a slab of the contact, relaxed in r²SCAN+rVV10 by our DFT code, with 0.1 eV of Gaussian smearing, from a structure that the learned potential PET-MAD had chosen and relaxed. The free sheet's HSE06 band edges, with spin–orbit shifts from r²SCAN in VASP, are placed by the electrostatic potential at the sheet's innermost atoms. The values are the cells' weighted mean.", "check_against_measurements": {"summary": "Against published spectra of 18 monolayers on clean conductors (such as those of Bruix et al.), hole barriers were 0.20 eV off (root mean square, and 0.64 at worst), and the change from one channel to another 0.13 eV off, while three monolayer transistors' electron barriers (Xing et al. and Liu et al.) were 0.16 to 0.63 eV under the calculated ones. The change from one contact to another is much less sure: in those spectra it was 0.23 eV off, no better than predicting no change (0.20), and in devices, mostly of thicker flakes that were calculated as one sheet, it was 0.34 eV off against 0.42, a gain that rests on one laboratory's series, with only 5 of 14 large calculated changes measured at half their size or more. One more measured contact gave no result, as its relaxation didn't settle. A later comparison, with one spectrum each of MoSSe, WSSe, PtTe₂, phosphorene, arsenene and PbI₂ (such as that of Sakano et al.), was worse: their hole barriers were 0.38 eV off (0.73 for phosphorene), and a change of channel 0.41 eV, against 0.73 for predicting none. Beyond those, only the dichalcogenides of Mo and W, PtSe₂, InSe and GaSe were compared. The other properties, the metallic compounds and most of the other contacts weren't.", "properties": {"electron barrier": {"bar": "missed, with an error of 0.23 eV in a change of contact in spectra, against 0.20 for predicting no change, though it met the bar in devices and, over all the spectra, for a change of channel", "least_change_taken_as_resolved": "0.45 eV"}, "hole barrier": {"bar": "missed, with an error of 0.23 eV in a change of contact in spectra, against 0.20 for predicting no change, though it met the bar in devices and, over all the spectra, for a change of channel", "least_change_taken_as_resolved": "0.45 eV"}}, "failed": {"a barrier's change between two contacts, against spectra": "an error in a change of 0.23 eV, against a bar of 0.40 and 0.20 for predicting no change, though it beat that against devices"}}, "limits": "This is an ideal, clean and static contact to an undoped sheet, unlike a metal that is evaporated straight onto one. The free sheet's edges are moved rigidly, which leaves out the contact's screening of the gap and the mixing of their states. Barriers read from transistors can be far lower. Only pure Fe, Co and Ni have spin, and no charge density wave is looked for, though a contact's free top layer can relax into one. The sheet can shift one thin slab's work function by up to about 0.3 eV.", "notes": ["its edges are moved with the potential at its middle, so once carriers enter a band that lies on one side, the barriers can be off by about 0.3 eV"], "definitions": "The electron barrier is the sheet's conduction edge less the Fermi level, and the hole barrier the Fermi level less its valence edge. The spacing is between the two facing planes of atoms. The work of separation parts the two without letting either relax.", "free_sheet": {"structure": "α", "lattice_A": [4.028, 4.028], "ionisation_energy_eV": 5.498, "electron_affinity_eV": 3.96}, "values": {"electron_barrier_eV": 0.369, "hole_barrier_eV": 1.169, "work_function_of_slab_underside_eV": 4.254, "vacuum_level_change_on_adding_sheet_eV": 1.445, "rigid_work_of_separation_J_per_m2": 0.278, "spacing_between_outer_planes_A": 3.441}, "cells": [{"contact_thickness": "8 planes", "contact_strains": [0.0317, 0.0102], "area_A2": 224.8, "weight": 0.5, "values": {"electron_barrier_eV": 0.357, "hole_barrier_eV": 1.181, "work_function_of_slab_underside_eV": 4.159, "vacuum_level_change_on_adding_sheet_eV": 1.525, "rigid_work_of_separation_J_per_m2": 0.283, "spacing_between_outer_planes_A": 3.388}, "largest_force_eV_per_A": 0.012, "structure_from_learned_potential": {"cell_A": [[-4.028, 13.953, 0.0], [-16.111, 0.0, 0.0], [0.0, 0.0, 33.382]], "symbols": ["Se", "In", "Se", "In", "Se", "Se", "In", "Se", "In", "Se", "Se", "In", "Se", "In", "Se", "Se", "In", "Se", "In", "Se", "Se", "In", "Se", "In", "Se", "Se", "In", "Se", "In", "Se", "Se", "In", "Se", "In", "Se", "Se", "In", "Se", "In", "Se", "Se", "In", "Se", "In", "Se", "Se", "In", "Se", "In", "Se", "Se", "In", "Se", "In", "Se", "Se", "In", "Se", "In", "Se", "Se", "In", "Se", "In", "Se", "Se", "In", "Se", "In", "Se", "Se", "In", "Se", "In", "Se", "Se", "In", "Se", "In", "Se", "Sb", "Sb", "Sb", "Sb", "Sb", "Sb", "Sb", "Sb", "Sb", "Sb", "Sb", "Sb", "Sb", "Sb", "Sb", "Sb", "Sb", "Sb", "Sb", "Sb", "Sb", "Sb", "Sb", "Sb", "Sb", "Sb", "Sb", "Sb", "Sb", "Sb", "Sb", "Sb", "Sb", "Sb", "Sb", "Sb", "Sb", "Sb", "Sb", "Sb", "Sb", "Sb", "Sb", "Sb", "Sb", "Sb", "Sb", "Sb", "Sb", "Sb", "Sb", "Sb", "Sb", "Sb", "Sb", "Sb", "Sb", "Sb", "Sb", "Sb", "Sb", "Sb", "Sb", "Sb", "Sb", "Sb", "Sb", "Sb", "Sb", "Sb", "Sb", "Sb", "Sb", "Sb", "Sb", "Sb", "Sb", "Sb", "Sb", "Sb", "Sb", "Sb", "Sb", "Sb", "Sb", "Sb", "Sb", "Sb"], "positions_A": [[-21.128, 9.604, 19.613], [-21.135, 11.922, 20.869], [-21.121, 11.936, 23.372], [-19.112, 10.766, 25.074], [-21.127, 9.601, 26.368], [-23.135, 13.092, 19.609], [-23.147, 15.415, 20.861], [-23.136, 15.423, 23.366], [-21.125, 14.255, 25.07], [-23.139, 13.091, 26.369], [-25.154, 16.584, 19.607], [-25.16, 18.907, 20.858], [-25.153, 18.911, 23.363], [-23.139, 17.743, 25.064], [-25.149, 16.58, 26.37], [-27.173, 20.075, 19.608], [-27.169, 22.397, 20.859], [-27.166, 22.4, 23.363], [-25.152, 21.232, 25.062], [-27.162, 20.07, 26.37], [-17.098, 9.591, 19.632], [-17.108, 11.924, 20.873], [-17.097, 11.931, 23.376], [-15.083, 10.764, 25.082], [-17.1, 9.6, 26.376], [-19.117, 13.08, 19.616], [-19.131, 15.407, 20.868], [-19.112, 15.419, 23.371], [-17.097, 14.251, 25.078], [-19.113, 13.09, 26.375], [-21.134, 16.572, 19.606], [-21.144, 18.893, 20.865], [-21.125, 18.91, 23.368], [-19.113, 17.739, 25.074], [-21.128, 16.579, 26.371], [-23.148, 20.065, 19.608], [-23.154, 22.382, 20.868], [-23.136, 22.4, 23.371], [-21.127, 21.229, 25.073], [-23.142, 20.066, 26.368], [-13.076, 9.605, 19.624], [-13.082, 11.924, 20.881], [-13.069, 11.932, 23.382], [-11.056, 10.764, 25.072], [-13.067, 9.604, 26.382], [-15.092, 13.087, 19.632], [-15.088, 15.407, 20.886], [-15.081, 15.421, 23.387], [-13.071, 14.254, 25.079], [-15.083, 13.089, 26.381], [-17.102, 16.572, 19.649], [-17.093, 18.9, 20.887], [-17.092, 18.909, 23.388], [-15.084, 17.743, 25.086], [-17.1, 16.576, 26.378], [-19.11, 20.058, 19.649], [-19.111, 22.392, 20.88], [-19.108, 22.397, 23.383], [-17.097, 21.23, 25.086], [-19.115, 20.064, 26.376], [-9.053, 9.612, 19.624], [-9.038, 11.938, 20.863], [-9.039, 11.937, 23.367], [-7.027, 10.767, 25.064], [-9.038, 9.604, 26.369], [-11.068, 13.104, 19.643], [-11.052, 15.432, 20.875], [-11.053, 15.427, 23.378], [-9.04, 14.255, 25.068], [-11.052, 13.091, 26.372], [-13.077, 16.59, 19.647], [-13.071, 18.922, 20.876], [-13.067, 18.914, 23.38], [-11.054, 17.743, 25.073], [-13.066, 16.58, 26.379], [-15.088, 20.076, 19.633], [-15.094, 22.402, 20.877], [-15.083, 22.399, 23.38], [-13.068, 21.23, 25.072], [-15.079, 20.07, 26.382], [-7.795, 11.544, 16.136], [-5.225, 7.74, 16.14], [-2.663, 3.94, 16.14], [-0.108, 0.141, 16.134], [-14.011, 12.826, 16.128], [-11.445, 9.007, 16.136], [-8.888, 5.201, 16.137], [-6.333, 1.398, 16.136], [-17.685, 10.293, 16.127], [-15.119, 6.491, 16.122], [-12.555, 2.686, 16.122], [-9.632, 2.35, 16.135], [-11.09, 12.497, 16.136], [-8.524, 8.693, 16.139], [-5.965, 4.891, 16.143], [-15.847, 3.636, 16.147], [-17.322, 13.785, 16.149], [-14.766, 9.976, 16.146], [-12.2, 6.158, 16.139], [-3.407, 1.091, 16.146], [-4.87, 11.243, 16.144], [-2.299, 7.441, 16.143], [-4.69, 10.949, 13.297], [-2.126, 7.144, 13.297], [-15.675, 3.338, 13.297], [-17.139, 13.486, 13.297], [-10.914, 12.217, 13.297], [-8.351, 8.412, 13.297], [-5.788, 4.607, 13.297], [-3.225, 0.801, 13.297], [-14.576, 9.68, 13.297], [-12.013, 5.875, 13.297], [-9.45, 2.07, 13.297], [-6.516, 1.701, 13.282], [-7.981, 11.849, 13.282], [-5.418, 8.043, 13.282], [-2.855, 4.238, 13.282], [-12.741, 2.97, 13.282], [-14.206, 13.117, 13.282], [-11.643, 9.312, 13.282], [-9.08, 5.506, 13.282], [-0.292, 0.433, 13.282], [-17.868, 10.58, 13.282], [-15.304, 6.775, 13.282], [-17.801, 10.482, 9.841], [-15.238, 6.677, 9.841], [-12.675, 2.871, 9.841], [-14.14, 13.019, 9.841], [-7.915, 11.75, 9.841], [-5.352, 7.945, 9.841], [-2.788, 4.14, 9.841], [-0.225, 0.334, 9.841], [-11.576, 9.214, 9.841], [-9.013, 5.408, 9.841], [-6.45, 1.603, 9.841], [-3.516, 1.234, 9.838], [-4.981, 11.382, 9.838], [-2.418, 7.576, 9.838], [-15.966, 3.771, 9.838], [-9.741, 2.503, 9.838], [-11.206, 12.65, 9.838], [-8.643, 8.845, 9.838], [-6.08, 5.04, 9.838], [-17.431, 13.918, 9.838], [-14.868, 10.113, 9.838], [-12.304, 6.308, 9.838], [-14.802, 10.015, 7.003], [-12.238, 6.21, 7.003], [-9.675, 2.404, 7.003], [-11.14, 12.552, 7.003], [-4.915, 11.283, 7.003], [-2.352, 7.478, 7.003], [-15.9, 3.673, 7.003], [-17.365, 13.82, 7.003], [-8.577, 8.746, 7.003], [-6.014, 4.941, 7.003], [-3.45, 1.136, 7.003], [-0.517, 0.767, 7.0], [-18.093, 10.915, 7.0], [-15.53, 7.109, 7.0], [-12.966, 3.304, 7.0], [-6.742, 2.036, 7.0], [-8.206, 12.183, 7.0], [-5.643, 8.378, 7.0], [-3.08, 4.572, 7.0], [-14.431, 13.452, 7.0], [-11.868, 9.646, 7.0], [-9.305, 5.841, 7.0]]}, "structure_after_dft": {"cell_A": [[-4.028, 13.953, 0.0], [-16.111, 0.0, 0.0], [0.0, 0.0, 33.382]], "symbols": ["Se", "In", "Se", "In", "Se", "Se", "In", "Se", "In", "Se", "Se", "In", "Se", "In", "Se", "Se", "In", "Se", "In", "Se", "Se", "In", "Se", "In", "Se", "Se", "In", "Se", "In", "Se", "Se", "In", "Se", "In", "Se", "Se", "In", "Se", "In", "Se", "Se", "In", "Se", "In", "Se", "Se", "In", "Se", "In", "Se", "Se", "In", "Se", "In", "Se", "Se", "In", "Se", "In", "Se", "Se", "In", "Se", "In", "Se", "Se", "In", "Se", "In", "Se", "Se", "In", "Se", "In", "Se", "Se", "In", "Se", "In", "Se", "Sb", "Sb", "Sb", "Sb", "Sb", "Sb", "Sb", "Sb", "Sb", "Sb", "Sb", "Sb", "Sb", "Sb", "Sb", "Sb", "Sb", "Sb", "Sb", "Sb", "Sb", "Sb", "Sb", "Sb", "Sb", "Sb", "Sb", "Sb", "Sb", "Sb", "Sb", "Sb", "Sb", "Sb", "Sb", "Sb", "Sb", "Sb", "Sb", "Sb", "Sb", "Sb", "Sb", "Sb", "Sb", "Sb", "Sb", "Sb", "Sb", "Sb", "Sb", "Sb", "Sb", "Sb", "Sb", "Sb", "Sb", "Sb", "Sb", "Sb", "Sb", "Sb", "Sb", "Sb", "Sb", "Sb", "Sb", "Sb", "Sb", "Sb", "Sb", "Sb", "Sb", "Sb", "Sb", "Sb", "Sb", "Sb", "Sb", "Sb", "Sb", "Sb", "Sb", "Sb", "Sb", "Sb", "Sb", "Sb"], "positions_A": [[-21.108, 9.622, 19.594], [-21.128, 11.933, 20.864], [-21.114, 11.94, 23.373], [-19.112, 10.766, 25.091], [-21.147, 9.603, 26.355], [-23.12, 13.111, 19.587], [-23.139, 15.428, 20.848], [-23.131, 15.43, 23.358], [-21.125, 14.258, 25.073], [-23.156, 13.095, 26.346], [-25.139, 16.595, 19.575], [-25.15, 18.918, 20.83], [-25.15, 18.917, 23.339], [-23.138, 17.749, 25.046], [-25.161, 16.588, 26.339], [-27.166, 20.079, 19.571], [-27.16, 22.407, 20.818], [-27.167, 22.405, 23.328], [-25.152, 21.241, 25.023], [-27.166, 20.079, 26.332], [-17.072, 9.596, 19.68], [-17.107, 11.926, 20.93], [-17.095, 11.918, 23.439], [-15.086, 10.754, 25.128], [-17.112, 9.594, 26.422], [-19.092, 13.087, 19.641], [-19.133, 15.408, 20.909], [-19.11, 15.408, 23.419], [-17.101, 14.241, 25.122], [-19.129, 13.086, 26.411], [-21.112, 16.583, 19.612], [-21.143, 18.895, 20.888], [-21.121, 18.903, 23.397], [-19.115, 17.732, 25.112], [-21.147, 16.579, 26.392], [-23.125, 20.08, 19.599], [-23.148, 22.389, 20.873], [-23.129, 22.4, 23.382], [-21.128, 21.225, 25.102], [-23.162, 20.068, 26.37], [-13.093, 9.604, 19.64], [-13.072, 11.932, 20.882], [-13.086, 11.926, 23.391], [-11.058, 10.769, 25.033], [-13.044, 9.612, 26.405], [-15.108, 13.094, 19.67], [-15.075, 15.415, 20.917], [-15.091, 15.415, 23.424], [-13.074, 14.255, 25.068], [-15.07, 13.09, 26.416], [-17.104, 16.579, 19.703], [-17.079, 18.905, 20.942], [-17.094, 18.901, 23.448], [-15.088, 17.74, 25.107], [-17.098, 16.571, 26.424], [-19.094, 20.062, 19.709], [-19.101, 22.395, 20.945], [-19.105, 22.385, 23.452], [-17.101, 21.224, 25.126], [-19.122, 20.056, 26.426], [-9.053, 9.612, 19.584], [-9.03, 11.946, 20.821], [-9.044, 11.94, 23.33], [-7.027, 10.779, 25.015], [-9.035, 9.612, 26.331], [-11.073, 13.1, 19.607], [-11.04, 15.439, 20.834], [-11.063, 15.426, 23.344], [-9.042, 14.269, 25.015], [-11.041, 13.097, 26.345], [-13.087, 16.585, 19.624], [-13.058, 18.926, 20.847], [-13.083, 18.908, 23.358], [-11.056, 17.755, 25.018], [-13.046, 16.587, 26.37], [-15.101, 20.069, 19.63], [-15.083, 22.406, 20.859], [-15.102, 22.391, 23.369], [-13.07, 21.238, 25.02], [-15.055, 20.079, 26.392], [-7.802, 11.525, 16.244], [-5.235, 7.723, 16.249], [-2.673, 3.929, 16.252], [-0.116, 0.137, 16.244], [-14.006, 12.814, 16.231], [-11.448, 9.0, 16.245], [-8.897, 5.189, 16.248], [-6.34, 1.38, 16.244], [-17.697, 10.294, 16.229], [-15.128, 6.489, 16.217], [-12.55, 2.676, 16.218], [-9.639, 2.373, 16.022], [-11.1, 12.514, 16.021], [-8.54, 8.709, 16.028], [-5.984, 4.911, 16.035], [-15.87, 3.664, 16.038], [-17.338, 13.81, 16.04], [-14.778, 10.002, 16.037], [-12.211, 6.188, 16.028], [-3.423, 1.115, 16.037], [-4.886, 11.27, 16.035], [-2.321, 7.468, 16.034], [-4.69, 10.949, 13.182], [-2.126, 7.144, 13.182], [-15.675, 3.338, 13.182], [-17.139, 13.486, 13.182], [-10.914, 12.217, 13.182], [-8.351, 8.412, 13.182], [-5.788, 4.607, 13.182], [-3.225, 0.801, 13.182], [-14.576, 9.68, 13.182], [-12.013, 5.875, 13.182], [-9.45, 2.07, 13.182], [-6.516, 1.701, 13.364], [-7.981, 11.849, 13.364], [-5.418, 8.043, 13.364], [-2.855, 4.238, 13.364], [-12.741, 2.97, 13.364], [-14.206, 13.117, 13.364], [-11.643, 9.312, 13.364], [-9.08, 5.506, 13.364], [-0.292, 0.433, 13.364], [-17.868, 10.58, 13.364], [-15.304, 6.775, 13.364], [-17.801, 10.482, 9.961], [-15.238, 6.677, 9.961], [-12.675, 2.871, 9.961], [-14.14, 13.019, 9.961], [-7.915, 11.75, 9.961], [-5.352, 7.945, 9.961], [-2.788, 4.14, 9.961], [-0.225, 0.334, 9.961], [-11.576, 9.214, 9.961], [-9.013, 5.408, 9.961], [-6.45, 1.603, 9.961], [-3.516, 1.234, 9.754], [-4.981, 11.382, 9.754], [-2.418, 7.576, 9.754], [-15.966, 3.771, 9.754], [-9.741, 2.503, 9.754], [-11.206, 12.65, 9.754], [-8.643, 8.845, 9.754], [-6.08, 5.04, 9.754], [-17.431, 13.918, 9.754], [-14.868, 10.113, 9.754], [-12.304, 6.308, 9.754], [-14.802, 10.015, 6.891], [-12.238, 6.21, 6.891], [-9.675, 2.404, 6.891], [-11.14, 12.552, 6.891], [-4.915, 11.283, 6.891], [-2.352, 7.478, 6.891], [-15.9, 3.673, 6.891], [-17.365, 13.82, 6.891], [-8.577, 8.746, 6.891], [-6.014, 4.941, 6.891], [-3.45, 1.136, 6.891], [-0.517, 0.767, 7.111], [-18.093, 10.915, 7.111], [-15.53, 7.109, 7.111], [-12.966, 3.304, 7.111], [-6.742, 2.036, 7.111], [-8.206, 12.183, 7.111], [-5.643, 8.378, 7.111], [-3.08, 4.572, 7.111], [-14.431, 13.452, 7.111], [-11.868, 9.646, 7.111], [-9.305, 5.841, 7.111]]}}, {"contact_thickness": "10 planes", "contact_strains": [0.0317, 0.0102], "area_A2": 224.8, "weight": 0.5, "values": {"electron_barrier_eV": 0.381, "hole_barrier_eV": 1.156, "work_function_of_slab_underside_eV": 4.348, "vacuum_level_change_on_adding_sheet_eV": 1.365, "rigid_work_of_separation_J_per_m2": 0.273, "spacing_between_outer_planes_A": 3.494}, "largest_force_eV_per_A": 0.031, "structure_from_learned_potential": {"cell_A": [[-4.028, 13.953, 0.0], [-16.111, 0.0, 0.0], [0.0, 0.0, 36.391]], "symbols": ["Se", "In", "Se", "In", "Se", "Se", "In", "Se", "In", "Se", "Se", "In", "Se", "In", "Se", "Se", "In", "Se", "In", "Se", "Se", "In", "Se", "In", "Se", "Se", "In", "Se", "In", "Se", "Se", "In", "Se", "In", "Se", "Se", "In", "Se", "In", "Se", "Se", "In", "Se", "In", "Se", "Se", "In", "Se", "In", "Se", "Se", "In", "Se", "In", "Se", "Se", "In", "Se", "In", "Se", "Se", "In", "Se", "In", "Se", "Se", "In", "Se", "In", "Se", "Se", "In", "Se", "In", "Se", "Se", "In", "Se", "In", "Se", "Sb", "Sb", "Sb", "Sb", "Sb", "Sb", "Sb", "Sb", "Sb", "Sb", "Sb", "Sb", "Sb", "Sb", "Sb", "Sb", "Sb", "Sb", "Sb", "Sb", "Sb", "Sb", "Sb", "Sb", "Sb", "Sb", "Sb", "Sb", "Sb", "Sb", "Sb", "Sb", "Sb", "Sb", "Sb", "Sb", "Sb", "Sb", "Sb", "Sb", "Sb", "Sb", "Sb", "Sb", "Sb", "Sb", "Sb", "Sb", "Sb", "Sb", "Sb", "Sb", "Sb", "Sb", "Sb", "Sb", "Sb", "Sb", "Sb", "Sb", "Sb", "Sb", "Sb", "Sb", "Sb", "Sb", "Sb", "Sb", "Sb", "Sb", "Sb", "Sb", "Sb", "Sb", "Sb", "Sb", "Sb", "Sb", "Sb", "Sb", "Sb", "Sb", "Sb", "Sb", "Sb", "Sb", "Sb", "Sb", "Sb", "Sb", "Sb", "Sb", "Sb", "Sb", "Sb", "Sb", "Sb", "Sb", "Sb", "Sb", "Sb", "Sb", "Sb", "Sb", "Sb", "Sb", "Sb", "Sb", "Sb", "Sb"], "positions_A": [[-21.127, 9.611, 22.618], [-21.132, 11.928, 23.879], [-21.122, 11.938, 26.384], [-19.112, 10.768, 28.085], [-21.125, 9.605, 29.383], [-23.134, 13.1, 22.618], [-23.143, 15.421, 23.874], [-23.135, 15.426, 26.38], [-21.125, 14.257, 28.083], [-23.138, 13.094, 29.384], [-25.151, 16.591, 22.618], [-25.155, 18.912, 23.874], [-25.15, 18.914, 26.379], [-23.138, 17.746, 28.078], [-25.149, 16.583, 29.383], [-27.169, 20.079, 22.623], [-27.162, 22.4, 23.876], [-27.163, 22.403, 26.38], [-25.151, 21.234, 28.077], [-27.162, 20.072, 29.383], [-17.099, 9.602, 22.643], [-17.104, 11.932, 23.888], [-17.095, 11.935, 26.392], [-15.081, 10.766, 28.091], [-17.098, 9.604, 29.386], [-19.112, 13.087, 22.63], [-19.128, 15.413, 23.882], [-19.11, 15.423, 26.386], [-17.096, 14.253, 28.089], [-19.112, 13.093, 29.387], [-21.127, 16.576, 22.617], [-21.144, 18.897, 23.876], [-21.124, 18.912, 26.381], [-19.112, 17.742, 28.084], [-21.126, 16.582, 29.384], [-23.145, 20.069, 22.614], [-23.154, 22.387, 23.876], [-23.137, 22.402, 26.382], [-21.127, 21.232, 28.083], [-23.139, 20.07, 29.383], [-13.073, 9.605, 22.625], [-13.078, 11.924, 23.885], [-13.068, 11.934, 26.389], [-11.055, 10.767, 28.083], [-13.065, 9.605, 29.391], [-15.089, 13.09, 22.633], [-15.084, 15.411, 23.89], [-15.08, 15.423, 26.392], [-13.069, 14.256, 28.086], [-15.08, 13.092, 29.39], [-17.101, 16.579, 22.65], [-17.091, 18.908, 23.892], [-17.092, 18.912, 26.394], [-15.082, 17.746, 28.089], [-17.097, 16.58, 29.387], [-19.112, 20.068, 22.654], [-19.11, 22.403, 23.891], [-19.106, 22.401, 26.394], [-17.095, 21.233, 28.091], [-19.112, 20.068, 29.385], [-9.046, 9.61, 22.637], [-9.03, 11.937, 23.878], [-9.037, 11.939, 26.382], [-7.026, 10.77, 28.079], [-9.038, 9.606, 29.382], [-11.059, 13.097, 22.649], [-11.046, 15.43, 23.882], [-11.051, 15.428, 26.387], [-9.039, 14.258, 28.081], [-11.053, 13.094, 29.382], [-13.071, 16.585, 22.648], [-13.067, 18.919, 23.882], [-13.066, 18.915, 26.388], [-11.053, 17.746, 28.084], [-13.066, 16.583, 29.386], [-15.084, 20.074, 22.634], [-15.091, 22.401, 23.882], [-15.082, 22.401, 26.388], [-13.067, 21.232, 28.083], [-15.079, 20.071, 29.39], [-7.782, 11.536, 19.183], [-5.217, 7.732, 19.19], [-2.66, 3.933, 19.188], [-0.105, 0.135, 19.182], [-14.001, 12.815, 19.173], [-11.436, 9.0, 19.183], [-8.879, 5.197, 19.184], [-6.321, 1.394, 19.183], [-17.679, 10.286, 19.171], [-15.108, 6.481, 19.163], [-12.543, 2.676, 19.164], [-9.638, 2.376, 19.143], [-11.099, 12.522, 19.142], [-8.532, 8.716, 19.144], [-5.972, 4.915, 19.149], [-15.862, 3.654, 19.156], [-17.332, 13.806, 19.156], [-14.771, 10.0, 19.155], [-12.203, 6.184, 19.149], [-3.414, 1.115, 19.154], [-4.88, 11.266, 19.152], [-2.313, 7.461, 19.151], [-4.69, 10.949, 16.232], [-2.126, 7.144, 16.232], [-15.675, 3.338, 16.232], [-17.139, 13.486, 16.232], [-10.914, 12.217, 16.232], [-8.351, 8.412, 16.232], [-5.788, 4.607, 16.232], [-3.225, 0.801, 16.232], [-14.576, 9.68, 16.232], [-12.013, 5.875, 16.232], [-9.45, 2.07, 16.232], [-6.516, 1.701, 16.236], [-7.981, 11.849, 16.236], [-5.418, 8.043, 16.236], [-2.855, 4.238, 16.236], [-12.741, 2.97, 16.236], [-14.206, 13.117, 16.236], [-11.643, 9.312, 16.236], [-9.08, 5.506, 16.236], [-0.292, 0.433, 16.236], [-17.868, 10.58, 16.236], [-15.304, 6.775, 16.236], [-17.801, 10.482, 13.116], [-15.238, 6.677, 13.116], [-12.675, 2.871, 13.116], [-14.14, 13.019, 13.116], [-7.915, 11.75, 13.116], [-5.352, 7.945, 13.116], [-2.788, 4.14, 13.116], [-0.225, 0.334, 13.116], [-11.576, 9.214, 13.116], [-9.013, 5.408, 13.116], [-6.45, 1.603, 13.116], [-3.516, 1.234, 13.075], [-4.981, 11.382, 13.075], [-2.418, 7.576, 13.075], [-15.966, 3.771, 13.075], [-9.741, 2.503, 13.075], [-11.206, 12.65, 13.075], [-8.643, 8.845, 13.075], [-6.08, 5.04, 13.075], [-17.431, 13.918, 13.075], [-14.868, 10.113, 13.075], [-12.304, 6.308, 13.075], [-14.802, 10.015, 9.932], [-12.238, 6.21, 9.932], [-9.675, 2.404, 9.932], [-11.14, 12.552, 9.932], [-4.915, 11.283, 9.932], [-2.352, 7.478, 9.932], [-15.9, 3.673, 9.932], [-17.365, 13.82, 9.932], [-8.577, 8.746, 9.932], [-6.014, 4.941, 9.932], [-3.45, 1.136, 9.932], [-0.517, 0.767, 9.928], [-18.093, 10.915, 9.928], [-15.53, 7.109, 9.928], [-12.966, 3.304, 9.928], [-6.742, 2.036, 9.928], [-8.206, 12.183, 9.928], [-5.643, 8.378, 9.928], [-3.08, 4.572, 9.928], [-14.431, 13.452, 9.928], [-11.868, 9.646, 9.928], [-9.305, 5.841, 9.928], [-11.802, 9.548, 7.022], [-9.238, 5.743, 7.022], [-6.675, 1.937, 7.022], [-8.14, 12.085, 7.022], [-18.026, 10.816, 7.022], [-15.463, 7.011, 7.022], [-12.9, 3.206, 7.022], [-14.365, 13.353, 7.022], [-5.577, 8.279, 7.022], [-3.014, 4.474, 7.022], [-0.45, 0.669, 7.022], [-13.628, 0.3, 7.0], [-15.093, 10.448, 7.0], [-12.53, 6.642, 7.0], [-9.967, 2.837, 7.0], [-3.742, 1.568, 7.0], [-5.206, 11.716, 7.0], [-2.643, 7.911, 7.0], [-16.191, 4.105, 7.0], [-11.431, 12.984, 7.0], [-8.868, 9.179, 7.0], [-6.305, 5.374, 7.0]]}, "structure_after_dft": {"cell_A": [[-4.028, 13.953, 0.0], [-16.111, 0.0, 0.0], [0.0, 0.0, 36.391]], "symbols": ["Se", "In", "Se", "In", "Se", "Se", "In", "Se", "In", "Se", "Se", "In", "Se", "In", "Se", "Se", "In", "Se", "In", "Se", "Se", "In", "Se", "In", "Se", "Se", "In", "Se", "In", "Se", "Se", "In", "Se", "In", "Se", "Se", "In", "Se", "In", "Se", "Se", "In", "Se", "In", "Se", "Se", "In", "Se", "In", "Se", "Se", "In", "Se", "In", "Se", "Se", "In", "Se", "In", "Se", "Se", "In", "Se", "In", "Se", "Se", "In", "Se", "In", "Se", "Se", "In", "Se", "In", "Se", "Se", "In", "Se", "In", "Se", "Sb", "Sb", "Sb", "Sb", "Sb", "Sb", "Sb", "Sb", "Sb", "Sb", "Sb", "Sb", "Sb", "Sb", "Sb", "Sb", "Sb", "Sb", "Sb", "Sb", "Sb", "Sb", "Sb", "Sb", "Sb", "Sb", "Sb", "Sb", "Sb", "Sb", "Sb", "Sb", "Sb", "Sb", "Sb", "Sb", "Sb", "Sb", "Sb", "Sb", "Sb", "Sb", "Sb", "Sb", "Sb", "Sb", "Sb", "Sb", "Sb", "Sb", "Sb", "Sb", "Sb", "Sb", "Sb", "Sb", "Sb", "Sb", "Sb", "Sb", "Sb", "Sb", "Sb", "Sb", "Sb", "Sb", "Sb", "Sb", "Sb", "Sb", "Sb", "Sb", "Sb", "Sb", "Sb", "Sb", "Sb", "Sb", "Sb", "Sb", "Sb", "Sb", "Sb", "Sb", "Sb", "Sb", "Sb", "Sb", "Sb", "Sb", "Sb", "Sb", "Sb", "Sb", "Sb", "Sb", "Sb", "Sb", "Sb", "Sb", "Sb", "Sb", "Sb", "Sb", "Sb", "Sb", "Sb", "Sb", "Sb", "Sb"], "positions_A": [[-21.126, 9.603, 22.632], [-21.133, 11.92, 23.888], [-21.123, 11.937, 26.398], [-19.109, 10.773, 28.09], [-21.126, 9.608, 29.39], [-23.138, 13.096, 22.634], [-23.146, 15.417, 23.884], [-23.141, 15.425, 26.394], [-21.122, 14.262, 28.083], [-23.135, 13.099, 29.393], [-25.156, 16.588, 22.634], [-25.158, 18.911, 23.881], [-25.158, 18.914, 26.39], [-23.136, 17.751, 28.069], [-25.143, 16.591, 29.396], [-27.177, 20.08, 22.641], [-27.168, 22.404, 23.884], [-27.17, 22.404, 26.393], [-25.149, 21.24, 28.067], [-27.156, 20.08, 29.396], [-17.089, 9.59, 22.676], [-17.106, 11.923, 23.915], [-17.093, 11.924, 26.424], [-15.08, 10.766, 28.113], [-17.103, 9.604, 29.411], [-19.109, 13.077, 22.652], [-19.13, 15.401, 23.906], [-19.11, 15.413, 26.415], [-17.095, 14.253, 28.106], [-19.116, 13.095, 29.407], [-21.128, 16.566, 22.635], [-21.143, 18.886, 23.891], [-21.123, 18.905, 26.4], [-19.11, 17.744, 28.099], [-21.131, 16.586, 29.397], [-23.143, 20.061, 22.629], [-23.151, 22.378, 23.888], [-23.136, 22.398, 26.398], [-21.124, 21.235, 28.093], [-23.142, 20.072, 29.39], [-13.079, 9.605, 22.658], [-13.081, 11.93, 23.907], [-13.074, 11.93, 26.417], [-11.053, 10.769, 28.088], [-13.06, 9.611, 29.42], [-15.098, 13.093, 22.667], [-15.087, 15.414, 23.921], [-15.082, 15.419, 26.43], [-13.069, 14.258, 28.103], [-15.08, 13.094, 29.419], [-17.106, 16.577, 22.689], [-17.09, 18.903, 23.93], [-17.089, 18.906, 26.438], [-15.082, 17.746, 28.12], [-17.101, 16.579, 29.419], [-19.106, 20.06, 22.692], [-19.107, 22.392, 23.927], [-19.102, 22.391, 26.435], [-17.095, 21.233, 28.122], [-19.118, 20.067, 29.415], [-9.055, 9.62, 22.658], [-9.037, 11.946, 23.894], [-9.041, 11.941, 26.403], [-7.024, 10.776, 28.074], [-9.034, 9.612, 29.395], [-11.067, 13.109, 22.676], [-11.048, 15.44, 23.908], [-11.054, 15.427, 26.417], [-9.038, 14.264, 28.086], [-11.049, 13.095, 29.402], [-13.075, 16.592, 22.681], [-13.067, 18.926, 23.913], [-13.07, 18.91, 26.423], [-11.052, 17.75, 28.094], [-13.061, 16.584, 29.416], [-15.087, 20.072, 22.669], [-15.09, 22.404, 23.906], [-15.087, 22.393, 26.417], [-13.066, 21.235, 28.09], [-15.073, 20.076, 29.423], [-7.785, 11.51, 19.174], [-5.22, 7.708, 19.181], [-2.66, 3.918, 19.183], [-0.102, 0.128, 19.169], [-13.996, 12.796, 19.156], [-11.436, 8.982, 19.173], [-8.88, 5.17, 19.177], [-6.321, 1.362, 19.174], [-17.681, 10.283, 19.147], [-15.114, 6.477, 19.134], [-12.54, 2.66, 19.138], [-9.654, 2.371, 19.101], [-11.111, 12.509, 19.098], [-8.548, 8.704, 19.107], [-5.99, 4.906, 19.12], [-15.88, 3.67, 19.12], [-17.349, 13.813, 19.128], [-14.79, 10.002, 19.126], [-12.226, 6.189, 19.113], [-3.431, 1.116, 19.126], [-4.896, 11.277, 19.122], [-2.331, 7.474, 19.12], [-4.69, 10.949, 16.221], [-2.126, 7.144, 16.221], [-15.675, 3.338, 16.221], [-17.139, 13.486, 16.221], [-10.914, 12.217, 16.221], [-8.351, 8.412, 16.221], [-5.788, 4.607, 16.221], [-3.225, 0.801, 16.221], [-14.576, 9.68, 16.221], [-12.013, 5.875, 16.221], [-9.45, 2.07, 16.221], [-6.516, 1.701, 16.237], [-7.981, 11.849, 16.237], [-5.418, 8.043, 16.237], [-2.855, 4.238, 16.237], [-12.741, 2.97, 16.237], [-14.206, 13.117, 16.237], [-11.643, 9.312, 16.237], [-9.08, 5.506, 16.237], [-0.292, 0.433, 16.237], [-17.868, 10.58, 16.237], [-15.304, 6.775, 16.237], [-17.801, 10.482, 13.1], [-15.238, 6.677, 13.1], [-12.675, 2.871, 13.1], [-14.14, 13.019, 13.1], [-7.915, 11.75, 13.1], [-5.352, 7.945, 13.1], [-2.788, 4.14, 13.1], [-0.225, 0.334, 13.1], [-11.576, 9.214, 13.1], [-9.013, 5.408, 13.1], [-6.45, 1.603, 13.1], [-3.516, 1.234, 13.034], [-4.981, 11.382, 13.034], [-2.418, 7.576, 13.034], [-15.966, 3.771, 13.034], [-9.741, 2.503, 13.034], [-11.206, 12.65, 13.034], [-8.643, 8.845, 13.034], [-6.08, 5.04, 13.034], [-17.431, 13.918, 13.034], [-14.868, 10.113, 13.034], [-12.304, 6.308, 13.034], [-14.802, 10.015, 9.914], [-12.238, 6.21, 9.914], [-9.675, 2.404, 9.914], [-11.14, 12.552, 9.914], [-4.915, 11.283, 9.914], [-2.352, 7.478, 9.914], [-15.9, 3.673, 9.914], [-17.365, 13.82, 9.914], [-8.577, 8.746, 9.914], [-6.014, 4.941, 9.914], [-3.45, 1.136, 9.914], [-0.517, 0.767, 9.92], [-18.093, 10.915, 9.92], [-15.53, 7.109, 9.92], [-12.966, 3.304, 9.92], [-6.742, 2.036, 9.92], [-8.206, 12.183, 9.92], [-5.643, 8.378, 9.92], [-3.08, 4.572, 9.92], [-14.431, 13.452, 9.92], [-11.868, 9.646, 9.92], [-9.305, 5.841, 9.92], [-11.802, 9.548, 7.02], [-9.238, 5.743, 7.02], [-6.675, 1.937, 7.02], [-8.14, 12.085, 7.02], [-18.026, 10.816, 7.02], [-15.463, 7.011, 7.02], [-12.9, 3.206, 7.02], [-14.365, 13.353, 7.02], [-5.577, 8.279, 7.02], [-3.014, 4.474, 7.02], [-0.45, 0.669, 7.02], [-13.628, 0.3, 6.983], [-15.093, 10.448, 6.983], [-12.53, 6.642, 6.983], [-9.967, 2.837, 6.983], [-3.742, 1.568, 6.983], [-5.206, 11.716, 6.983], [-2.643, 7.911, 6.983], [-16.191, 4.105, 6.983], [-11.431, 12.984, 6.983], [-8.868, 9.179, 6.983], [-6.305, 5.374, 6.983]]}}], "notes_on_the_results": {"notes": ["the sheet is polar, so its ionisation energy and affinity are those of the side that faces the contact; on the free sheet's far side the vacuum level differs from that side's by +1.36 eV, in r²SCAN"]}, "run_times": ["starting structure from the learned potential PET-MAD, 2 runs (168 to 190 atoms): 42 to 49 s each on 16 vCPUs (AMD EPYC).", "r²SCAN+rVV10 relaxation in our DFT code, 2 runs (168 to 190 atoms): 1,499 to 5,328 s each on 60 vCPUs (AMD EPYC).", "r²SCAN+rVV10 single point in our DFT code, 2 runs (168 to 190 atoms): 297 to 433 s each on 60 vCPUs (AMD EPYC).", "r²SCAN+rVV10 single points on the whole and its two parts in our DFT code, 2 runs (168 to 190 atoms): 712 to 1,051 s each on 60 vCPUs (AMD EPYC)."]}